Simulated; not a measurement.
{"formula": "Zr2Ir5Ga", "space_group": "Pbam", "property": "relaxed structure and formation energy", "method": {"name": "r²SCAN", "program": "our DFT code", "known_error": "On alloys and other crystals with few anions or none in our tests, it missed measured formation enthalpies by 0.05 eV per atom and volumes by 1.5% on average. Its competing phases and elements may have used any of our builds. Put on one zero, their energies agreed within 0.13 meV per atom in nine of ten, but about one magnetic run in fifty ended in another state."}, "notes": ["A learned potential took the relaxation's first steps, and DFT finished it. No distortion of lower symmetry was looked for, except any that an order of spins or orbitals brings, so the crystal may be unstable against one.", "The values with spin–orbit coupling rest on a further run, with no atom moved. All the others leave it out. In our tests on six compounds, our DFT code and VASP differed by 0.01 eV per atom on average in the coupling's effect on the formation energy.", "The hull is built from a list of measured and predicted phases of these elements, in the same method. Most of those were relaxed by a learned potential and then loosely by DFT, which in a few left the potential's cell as it was.", "In our tests the cohesive energies of 22 transition metals missed by 0.4 eV per atom on average, and a compound carries its elements' errors in proportion.", "The states at the Fermi level are averaged over about 0.1 eV.", "A label such as Ir1 counts that element's sites, in the structure's order.", "The formation energy is relative to ω-Zr (lower in r²SCAN than its usual form), fcc Ir and α-Ga.", "Our list of phases has no other structure of this formula, so none was compared."], "values": {"formation_energy_eV_per_atom": -0.852, "energy_above_hull_meV_per_atom": 0, "cohesive_energy_eV_per_atom": 7.08, "band_gap_eV": 0.0, "states_at_fermi_level_per_eV_per_atom": 0.5, "unenhanced_sommerfeld_coefficient_mJ_per_K2_per_mol_of_atoms": 1.18, "density_g_per_cm3": 16.17, "volume_Å3_per_atom": 15.58, "magnetic_order": "none", "formation_energy_with_spin_orbit_eV_per_atom": -0.832, "band_gap_with_spin_orbit_eV": 0.0, "states_at_fermi_level_with_spin_orbit_per_eV_per_atom": 0.5, "dimensions_of_bonding": 3, "is_polar": false, "nearest_neighbours_Å": {"Ir–Ga": 2.65, "Zr–Ir": 2.74, "Ir–Ir": 2.75}, "neighbours": {"Zr": "10 Ir at 2.74 to 2.82 Å and 2 Ga at 3.02 Å [cuboctahedron]", "Ir1": "6 Ir (2 at 2.75 and 4 at 2.90 Å), 4 Zr at 2.76 Å and 2 Ga at 2.78 Å [cuboctahedron]", "Ir2": "2 Ga at 2.65 Å, 4 Zr at 2.76 to 2.82 Å and 6 Ir (2 at 2.86, 2 at 2.89 and 2 at 2.90 Å) [cuboctahedron]", "Ir3": "4 Zr (2 at 2.74 and 2 at 2.78 Å), 7 Ir at 2.75 to 2.89 Å and 1 Ga at 2.81 Å [cuboctahedron]", "Ga": "8 Ir (4 at 2.65, 2 at 2.78 and 2 at 2.81 Å) and 4 Zr at 3.02 Å [cuboctahedron]"}, "shortest_distances_of_other_pairs_Å": {"Zr–Zr": 3.76}, "lowest_mixture_of_other_formulas": [{"formula": "ZrIr3", "space_group": "Pm-3m", "share_of_atoms": 0.5, "formation_energy_eV_per_atom": -0.802, "structure_is_from": "the Materials Project"}, {"formula": "Ir2ZrGa", "space_group": "I4/mmm", "share_of_atoms": 0.5, "formation_energy_eV_per_atom": -0.834, "structure_is_from": "OQMD"}], "energy_above_that_mixture_meV_per_atom": -34}, "structure": {"cell": {"a": 5.559, "b": 11.067, "c": 4.051}, "sites": [["Zr", "4g", 0.2027, 0.1358, 0], ["Ir", "2b", 0, 0, 0.5], ["Ir", "4g", 0.2055, 0.3854, 0], ["Ir", "4h", 0.0445, 0.7528, 0.5], ["Ga", "2d", 0, 0.5, 0.5]], "relaxed_in": "r²SCAN", "before_relaxation": {"source": "a guess, made by putting other elements into another crystal's structure, and relaxing or resizing it with learned potentials", "space_group": "Pbam", "cell": {"a": 5.578, "b": 11.079, "c": 4.062}, "sites": [["Zr", "4g", 0.2005, 0.1361, 0], ["Ir", "2b", 0, 0, 0.5], ["Ir", "4g", 0.2059, 0.3852, 0], ["Ir", "4h", 0.0479, 0.752, 0.5], ["Ga", "2d", 0, 0.5, 0.5]]}}, "notes_on_the_results": {"notes": ["The relaxed crystal is itself among the listed phases, one built by analogy with a form of Zr₂Rh₅Ga.", "No lower state came from starting with parallel spins."]}, "run_times": {"relaxation_and_ground_state": ["The learned potential PET-MAD, first guess at the structure, which DFT may not use (16 atoms): 8 s on 4 vCPUs (AMD EPYC).", "Our DFT code, r²SCAN single point, 2 runs (16 atoms): 22 s (140 k-points, light settings) and 27 s (32 k-points, spin-polarised) on 4 vCPUs (Intel Xeon).", "Our DFT code, r²SCAN single point, 3 runs (16 atoms): from 13 s (140 k-points, spin-polarised, light settings) to 15 s (378 k-points) on 16 vCPUs, summing to 41 s.", "Our DFT code, r²SCAN relaxation, 2 runs (16 atoms): 16 s (168 k-points, 5 steps) and 18 s (378 k-points, 4 steps) on 16 vCPUs (AMD EPYC).", "Our DFT code, r²SCAN single point with band energies (16 atoms, 180 k-points, bands at 170 k-points): 22 s on 16 vCPUs (AMD EPYC).", "Our DFT code, r²SCAN single point with density of states (16 atoms, 108 k-points, 864-point k-mesh for the density of states): 15 s on 16 vCPUs (AMD EPYC).", "Our DFT code, r²SCAN+SOC single point with density of states (16 atoms, 108 k-points, 864-point k-mesh for the density of states): 68 s on 16 vCPUs (AMD EPYC).", "Together these used 52 vCPU-minutes."]}}